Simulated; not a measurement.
{"formula": "KCN", "space_group": "Pmmn", "property": "the elastic constants, and the bulk, shear and Young's moduli", "method": {"name": "small strains, starting from the crystal as relaxed in optB86b-vdW", "program": "VASP 6.6.1", "run_in": "optB86b-vdW", "as_run": ["VASP strained the relaxed crystal, in optB86b-vdW."], "by_quantity": ["bulk modulus: optB86b-vdW, Hill's mean", "elastic constant C₁₁, elastic constant C₁₂, elastic constant C₁₃, elastic constant C₃₃, elastic constant C₄₄, elastic constant C₆₆: optB86b-vdW; in the model cell's axes, which needn't be the real crystal's"], "in_general": "The cell is strained slightly along each independent direction, its atoms are relaxed, and the elastic constants are read from the stresses, in the ground state's own method and magnetic order. The moduli are Hill's means for a dense polycrystal at 0 K. They say how a perfect crystal gives at first, and nothing of when it yields or breaks. Our DFT code, VASP or ABINIT gives the forces and stresses, and our own scripts fit the constants to them. Outside our DFT code they also relax the atoms, and they correct VASP's stress for its cutoff.", "caveats": ["At room temperature it is cubic, with its CN ions oriented at random. This is the ordered orthorhombic form that it takes when cold."]}, "notes": ["VASP strained the relaxed crystal, in optB86b-vdW."], "caution": "Some of these results are doubtful; see the notes after them.", "structure": {"origin_choice": 2, "cell": {"a": 4.142, "b": 6.043, "c": 5.3}, "sites": [["K", "2a", 0.25, 0.25, 0.2245], ["C", "2b", 0.25, 0.75, 0.3628], ["N", "2b", 0.25, 0.75, 0.1405]], "relaxed_in": "optB86b-vdW", "starting_structure": "a calculated one from the Materials Cloud three-dimensional crystals database, as copied in the data set Massive Atomic Diversity"}, "values": {"bulk_modulus_in_GPa": 18, "shear_modulus_in_GPa": 6, "Young's_modulus_in_GPa": 16}, "notes_on_the_results": {"notes": ["Elastic constants in GPa (atoms relaxed under strains of about 1%, x along a and y in the plane of a and b): C₁₁ = 28.6, C₁₂ = 3.0, C₁₃ = 22.1, C₂₂ = 38.3, C₂₃ = 4.8, C₃₃ = 42.6, C₄₄ = 2.7, C₅₅ = 4.0, C₆₆ = 3.9.", "A polycrystal, by Hill's mean: bulk modulus 18.1 GPa, shear modulus 6.0 GPa, Young's modulus 16.3 GPa, Poisson's ratio 0.35. The crystal is so anisotropic that the mean is only a rough guide, since Reuss's and Voigt's bounds put the shear modulus between 4.6 and 7.4 GPa."]}, "run_times": {"this_calculation": ["The learned potential PET-OMat, finite-difference Hessian to precondition DFT's relaxation, 7 runs (6 atoms): 8 to 9 s each on 4 vCPUs (AMD EPYC), summing to 57 s.", "VASP, optB86b-vdW relaxation in a fixed cell for the elastic constants, 7 runs (6 atoms, 144 k-points): from 46 s (2 steps) to 4.1 min (4 steps) on 16 vCPUs, summing to 16 min.", "Together these used 4.2 vCPU-hours."]}}